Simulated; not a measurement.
{"formula": "BaS", "space_group": "Fm-3m", "property": "a first look at the mean thermal expansion and, from orthorhombic up, each axis's", "method": {"name": "quasi-harmonic phonons in a learned potential, starting from the crystal as relaxed in r²SCAN+rVV10", "program": "the learned potential PET-OMat", "settings": {"potential": "PET-OMat"}, "run_in": "PET-OMat", "by_quantity": ["bulk modulus: PET-OMat, Reuss's bound at 300 K, on a structure that the potential relaxed and DFT didn't", "Grüneisen parameter, linear thermal expansion: PET-OMat, quasi-harmonic to first order, on a structure that the potential relaxed and DFT didn't, at 300 K", "heat capacity: PET-OMat, quasi-harmonic to first order, at constant pressure, on a structure that the potential relaxed and DFT didn't, at 300 K", "mean linear thermal expansion: PET-OMat, quasi-harmonic to first order, on a structure that the potential relaxed and DFT didn't"], "in_general": "The potential, not DFT, relaxes the crystal, whose phonons are calculated with it pulled and pushed. Grüneisen's relation gives the expansion, at the volume of 0 K. A potential's phonons can change erratically with strain. Which axis expands most is often wrong. The potential gives the forces and stresses. Our own scripts relax the crystal and take its compliance and force constants by finite differences, phonopy interpolates those, and the scripts sum over the modes.", "caveats": ["This first-order formula was chosen here over the full quasi-harmonic one because it matched measured expansions better, and this crystal may have been among those compared."]}, "notes": ["Thermal expansion, quasi-harmonic to first order, in the learned potential PET-OMat, which learned PBE. The potential itself relaxed the crystal, to 33.66 Å³ per atom, and every value here is for that structure, which DFT didn't relax. The phonons are on a dense mesh, with the crystal pulled and pushed a little. It leaves out electrons, spins, defects, melting and other changes of phase, and any anharmonicity beyond the modes' shift with strain."], "structure": {"cell": {"a": 6.392}, "sites": [["Ba", "4a", 0, 0, 0], ["S", "4b", 0.5, 0.5, 0.5]], "relaxed_in": "r²SCAN+rVV10", "starting_structure": "a measured one from the Crystallography Open Database"}, "values": {"mean_linear_thermal_expansion_at_300_K_by_a_learned_potential_in_10⁻⁶/K": 14.9, "mean_linear_thermal_expansion_from_300_to_1000_K_by_a_learned_potential_in_10⁻⁶/K": 15.2, "mean_Grüneisen_parameter_at_300_K_by_a_learned_potential": 1.53, "thermal_pressure_coefficient_at_300_K_by_a_learned_potential_in_MPa/K": 1.81, "Reuss_bulk_modulus_at_300_K_by_a_learned_potential_in_GPa": "39.2 (and 41.2 at 0 K without vibrations)", "heat_capacity_at_constant_pressure_at_300_K_by_a_learned_potential_in_J/(K·mol_of_atoms)": 24.6, "thermal_expansion_along_a_at_300_K_by_a_learned_potential_in_10⁻⁶/K": 14.9, "thermal_expansion_along_b_at_300_K_by_a_learned_potential_in_10⁻⁶/K": 14.9, "thermal_expansion_along_c_at_300_K_by_a_learned_potential_in_10⁻⁶/K": 14.9}, "notes_on_the_results": {"notes": ["At 300 K the mean linear coefficient is 14.9 × 10⁻⁶/K. The mean coefficient is 11.5 at 100 K, 14.2 at 200 K, 15.1 at 400 K, 15.2 at 500 K, 15.3 at 700 K and 15.4 at 1000 K, and averages 15.2 from 300 to 1000 K. The modes and the stiffness are kept as at 0 K, so a real crystal's coefficient usually rises further when hot.", "At 300 K the coefficient is the mean Grüneisen parameter, 1.53, times the heat capacity, 1.18 J/(K cm³), over three times the bulk modulus, 40.6 GPa by Reuss's bound, all at the volume that zero-point motion gives at 0 K. The first two multiply to the thermal pressure coefficient, by which the pressure rises at fixed volume: 1.81 MPa/K.", "The lower half of the modes, at 78 cm⁻¹ on average and with 95% of their kinetic energy on Ba, have a Grüneisen parameter of 1.28, and add 6.4 × 10⁻⁶/K to the mean coefficient. For the upper half (172 cm⁻¹, 95% on S) those are 1.79 and 8.5.", "Zero-point motion changes the static crystal's volume by +0.43%, and warming to 300 K by a further +1.01%. That takes the bulk modulus from the static crystal's 41.2 GPa to 39.2. The heat capacity at 300 K is 24.1 J/(K·mol of atoms) at constant volume, and 24.6 at constant pressure."]}, "run_times": {"this_calculation": ["The learned potential PET-OMat, relaxation (2 atoms): 9 s on 4 vCPUs (AMD EPYC).", "The learned potential PET-OMat, relaxation, and quasi-harmonic phonons in supercells (2-atom unit cell): 28 s on 4 vCPUs (AMD EPYC).", "Together these used 2.5 vCPU-minutes."]}}